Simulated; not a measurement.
{"formula": "Cu9Ag", "space_group": "Cmmm", "property": "orbital make-up of the electronic states", "method": {"name": "r²SCAN, with Löwdin's projections of the states", "program": "our DFT code", "known_error": "In our tests on 61 crystals, our DFT code and VASP agreed within 0.05 eV on a centre and 1 point on a share nine times in ten, but another choice of orbitals often changes a share by 10 to 60% of itself, and typically moves a centre by 0.1 eV, or by 0.3 for an early metal's d and 0.7 for a metal's p."}, "notes": ["Our DFT code projects the states on free atoms' orbitals, made orthogonal by Löwdin's method, and our own script averages over energy, so counts and shares are approximate.", "A shell's centre is the mean energy of the middle 80% of its filled states, over all its element's atoms, and its marks are the means around their 10% and 90% points. Its count includes its share of the bonds, so a formally empty shell has one too.", "Energies are from the Fermi level, and states are counted down to −12 eV. A shell may have gaps between its marks, so its centre is a mean and needn't be a level. Weight in a distant band can pull a mark far out, and the centre too.", "Densities of states are of both spins, and are converged to about 5%, except beside narrow peaks and in dips. Those at the Fermi level are averaged over about 0.1 eV, so beside a steep edge they take in its tail."], "caution": "Some of these results are doubtful; see the notes after them.", "structure": {"cell": {"a": 3.663, "b": 18.127, "c": 3.625}, "sites": [["Cu", "2a", 0, 0, 0], ["Cu", "4i", 0, 0.2021, 0], ["Cu", "4i", 0, 0.3937, 0], ["Cu", "4j", 0, 0.1061, 0.5], ["Cu", "4j", 0, 0.298, 0.5], ["Ag", "2c", 0.5, 0, 0.5]], "relaxed_in": "r²SCAN", "starting_structure": "a calculated one from the Open Quantum Materials Database"}, "values": {"filled_shells": {"Cu 3d": {"electrons_per_atom": 9.8, "centre_eV": -2.94, "lower_mark_eV": -4.5, "upper_mark_eV": -1.8}, "Ag 4d": {"electrons_per_atom": 9.8, "centre_eV": -5.48, "lower_mark_eV": -6.4, "upper_mark_eV": -2.9}}, "states_at_the_fermi_level_per_eV_per_atom": 0.28, "mean_states_per_eV_per_atom_in_ranges_from_the_fermi_level": {"−1.5 to 0 eV": 0.32, "−0.3 to 0 eV": 0.28, "0 to 0.3 eV": 0.28, "0 to 1.5 eV": 0.26}, "shares_at_the_fermi_level_percent": {"Cu 3d": 30, "Ag 4d": 2, "the rest": 68}, "states_at_the_fermi_level_per_eV_per_atom_of_its_element": {"Cu 3d": 0.092, "Ag 4d": 0.056}}, "ground_state": {"method": "r²SCAN", "program": "our DFT code", "energy_above_hull_meV_per_atom": 45, "magnetic_order": "none"}, "notes_on_the_results": {"notes": ["Within 1.5 eV of the Fermi level the density of states, per eV and atom and averaged over about 0.1 eV, is highest (0.51) at the lower end of that range. Within 1.5 eV of the Fermi level it is lowest (0.25) at +0.75 eV.", "The rest of the states lies in shells that aren't named, such as most elements' outer s, or in no orbital, as between the atoms. At the Fermi level it is so large that the named shells are a poor description. Most metals' empty p shells aren't projected on, so their neighbours' counts and shares take in part of that weight."]}, "run_times": {"this_property": ["Our DFT code, r²SCAN single point with density of states (10 atoms, 10×10×10 k-mesh, 18×18×18 k-mesh for the density of states): 87 s on 16 vCPUs (Intel Xeon)."]}}